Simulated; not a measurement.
{"formula": "Ba2FeN2", "space_group": "C2/m", "property": "electronic permittivity and Born charges", "method": {"name": "HSE06 perturbation theory, with the ions held, on the structure from r²SCAN, in its magnetic order", "program": "dft", "known_error": "In our tests of HSE06 on 15 magnetic insulators, beside four in which it gave no value or didn't finish, the electronic permittivity was typically 6% from the measured one, and no crystal's mean error was much over 10%, except in two compounds of Eu, whose values were 20 and 51% too high."}, "notes": ["The indices and the reflectance, at normal incidence, hold well below the gap and above the vibrations, and the polarisability is by Clausius and Mossotti's relation. A single permittivity is a mean over directions, and the single index and the reflectance follow from the mean electronic permittivity. The principal indices are listed lowest first, and the birefringence is their spread.", "Tensors have x along a and y in the plane of a and b, and a Born tensor is that of the atom at its site's listed position, with a row for each direction of the field. An element's sites are numbered in the structure's order.", "The structure's stability wasn't tested in HSE06.", "The remaining notes are on the crystal's structure and ground state.", "r²SCAN can choose the wrong magnetic order, or give one to a crystal that really has none.", "r²SCAN puts the magnetic metals Cr, Fe and Co too low in energy beside many of their compounds, so this crystal's energy above the hull may be too high."], "caution": "Some of these results are doubtful; see the notes after them.", "structure": {"cell": {"a": 11.953, "b": 5.692, "c": 7.747, "beta": 126.61}, "sites": [["Ba", "4i", 0.0596, 0, 0.2939], ["Ba", "4i", 0.3147, 0, 0.9107], ["Fe", "4i", 0.3755, 0, 0.3698], ["N", "4i", 0.1929, 0, 0.1187], ["N", "4i", 0.4824, 0, 0.6699]], "relaxed_in": "r²SCAN", "starting_structure": "a calculated one from the Alexandria database"}, "values": {"electronic_permittivity": 7.21, "refractive_index": 2.69, "principal_refractive_indices": [2.424, 2.675, 2.934], "birefringence": 0.51, "reflectance_below_the_gap": 0.209, "electronic_polarisability_Å3_per_formula_unit": 17.0, "electronic_permittivity_tensor": [[7.77, 0, 0.72], [0, 5.88, 0], [0.72, 0, 7.99]], "born_charges_e": [{"site": "Ba1", "mean": 2.69, "tensor": [[2.94, 0, 0.14], [0, 2.51, 0], [0.23, 0, 2.6]]}, {"site": "Ba2", "mean": 2.8, "tensor": [[2.49, 0, -0.26], [0, 2.83, 0], [-0.24, 0, 3.09]]}, {"site": "Fe", "mean": 0.09, "tensor": [[0.43, 0, 0.9], [0, -1.85, 0], [0.58, 0, 1.69]]}, {"site": "N1", "mean": -3.16, "tensor": [[-3.61, 0, -0.91], [0, -2.11, 0], [-0.81, 0, -3.75]]}, {"site": "N2", "mean": -2.42, "tensor": [[-2.25, 0, 0.13], [0, -1.38, 0], [0.24, 0, -3.64]]}]}, "ground_state": {"method": "r²SCAN", "program": "dft", "energy_above_hull_meV_per_atom": 43, "magnetic_order": "antiferromagnetic"}, "notes_on_the_results": {"notes": ["Where the gap without exact exchange is narrow or closed, as it is here, HSE06's electronic permittivity can be far off.", "The remaining notes are on the crystal's structure and ground state.", "Calculated moments can open a gap as narrow as this crystal's in one that is really a metal, as r²SCAN's do in TaSe₂, though a real gap may also be wider."]}, "run_times": {"this_property": ["HSE06 single point (10 atoms, 45 k-points, spin-polarised): 24 s on 16 vCPUs (AMD EPYC).", "HSE06 DFPT permittivity and Born charges with their ground state (10 atoms, 45 k-points, further k-points of its own for the field's response, spin-polarised): 10 min on 32 vCPUs (Intel Xeon).", "Together these used 5.7 vCPU-hours."]}}